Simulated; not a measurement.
{"series": "A metal's adatom takes a ligand from the terrace and desorbs (the metal and its face: Ru on Ru(0001); the element that it takes: F; the atoms of that element that it already has: 1; the atoms of that element on the cell's terrace: 4)", "what_changes": "its other ligands, which are O atoms", "about": "These values are gathered from the members' own records, and the series may have further members that aren't given here. A pair of members is compared in the methods that have both. The methods disagree on it if two put it in opposite orders, each by more than any stated margin, and it's otherwise too close to tell if one is within that margin. Signs are counted likewise. A percentage is null where the mean size is within the margin. Agreement between methods doesn't show that they're right.", "quantities": [{"quantity": "the barrier to the ligand's uptake, from the lowest earlier minimum, in eV", "methods_and_checks": ["Plane-wave PAW DFT on slabs in the DFT code, with no zero-point terms. A learned potential proposed the structures, r²SCAN+rVV10 converged them, and any other method is a single point on those. This sort of step hasn't been checked against measurements. In a related check of 14 measured bonds of H, O, Cl and I atoms to metals, r²SCAN+rVV10 overbound by a mean 12% (28% in the four with a halogen), where RPBE erred by 5%. RPBE has no dispersion term, so can put a state that dispersion binds, as it does a large adsorbed molecule, far too high. The methods' agreement is therefore also counted without it. Each member's path starts from just one arrangement. So a difference of several tenths of an eV, or as much as a barrier itself, may only reflect the side from which the ligand comes, or a missed path."], "members": [{"member": "0", "note": "Its own record lists a doubt.", "r²SCAN+rVV10": 0.43, "rev-vdW-DF2": 0.44, "RPBE": 0.45}, {"member": "2", "note": "Its own record lists a doubt. The barrier counts from before a move of 3.5 Å to the path's start, whose own saddle wasn't located. Its path ends 0.18 eV above the lowest adsorbed product found. ", "r²SCAN+rVV10": 0.78, "rev-vdW-DF2": 0.77, "RPBE": 0.56}], "agreement": {"margin": 0.03, "all methods but RPBE": {"on_each_member's_sign": {"agree": 2, "disagree": 0}, "on_each_pair's_order": {"agree": 1, "disagree": 0}}, "all methods": {"on_each_member's_sign": {"agree": 2, "disagree": 0}, "on_each_pair's_order": {"agree": 1, "disagree": 0}}, "rev-vdW-DF2 against r²SCAN+rVV10": {"on_each_member's_sign": {"agree": 2, "disagree": 0}, "on_each_pair's_order": {"agree": 1, "disagree": 0}, "mean_difference": 0.0, "mean_absolute_difference_as_percent_of_the_mean_size": 1.7, "mean_absolute_difference_in_changes_between_members_as_percent_of_their_mean_size": 5.7}, "RPBE against r²SCAN+rVV10": {"on_each_member's_sign": {"agree": 2, "disagree": 0}, "on_each_pair's_order": {"agree": 1, "disagree": 0}, "mean_difference": -0.1, "mean_absolute_difference_as_percent_of_the_mean_size": 19.8, "mean_absolute_difference_in_changes_between_members_as_percent_of_their_mean_size": 68.6}}}, {"quantity": "the reaction energy of the ligand's uptake, to the lowest adsorbed product found, in eV", "methods_and_checks": ["Plane-wave PAW DFT on slabs in the DFT code, with no zero-point terms. A learned potential proposed the structures, r²SCAN+rVV10 converged them, and any other method is a single point on those. This sort of step hasn't been checked against measurements. In a related check of 14 measured bonds of H, O, Cl and I atoms to metals, r²SCAN+rVV10 overbound by a mean 12% (28% in the four with a halogen), where RPBE erred by 5%. RPBE has no dispersion term, so can put a state that dispersion binds, as it does a large adsorbed molecule, far too high. The methods' agreement is therefore also counted without it."], "members": [{"member": "0", "note": "Its own record lists a doubt. r²SCAN+rVV10 chose that product, and in RPBE the path's end is lower.", "r²SCAN+rVV10": 0.09, "rev-vdW-DF2": 0.3, "RPBE": 0.4}, {"member": "2", "note": "Its own record lists a doubt. r²SCAN+rVV10 chose that product, and in RPBE the path's end is lower.", "r²SCAN+rVV10": 0.29, "rev-vdW-DF2": 0.45}]}, {"quantity": "the desorption energy of the lowest adsorbed product found, in eV", "methods_and_checks": ["Plane-wave PAW DFT on slabs in the DFT code, with no zero-point terms. A learned potential proposed the structures, r²SCAN+rVV10 converged them, and any other method is a single point on those. This sort of step hasn't been checked against measurements. In a related check of 14 measured bonds of H, O, Cl and I atoms to metals, r²SCAN+rVV10 overbound by a mean 12% (28% in the four with a halogen), where RPBE erred by 5%. RPBE has no dispersion term, so can put a state that dispersion binds, as it does a large adsorbed molecule, far too high. The methods' agreement is therefore also counted without it."], "members": [{"member": "0", "note": "Its own record lists a doubt. r²SCAN+rVV10 chose that product, and in RPBE the path's end is lower.", "r²SCAN+rVV10": 3.96, "rev-vdW-DF2": 4.07, "RPBE": 2.7}, {"member": "2", "note": "Its own record lists a doubt. r²SCAN+rVV10 chose that product, and in RPBE the path's end is lower.", "r²SCAN+rVV10": 5.24, "rev-vdW-DF2": 4.53, "RPBE": 2.75}], "agreement": {"margin": 0.03, "all methods but RPBE": {"on_each_member's_sign": {"agree": 2, "disagree": 0}, "on_each_pair's_order": {"agree": 1, "disagree": 0}}, "all methods": {"on_each_member's_sign": {"agree": 2, "disagree": 0}, "on_each_pair's_order": {"agree": 1, "disagree": 0}}, "rev-vdW-DF2 against r²SCAN+rVV10": {"on_each_member's_sign": {"agree": 2, "disagree": 0}, "on_each_pair's_order": {"agree": 1, "disagree": 0}, "mean_difference": -0.3, "mean_absolute_difference_as_percent_of_the_mean_size": 8.9, "mean_absolute_difference_in_changes_between_members_as_percent_of_their_mean_size": 64.1}, "RPBE against r²SCAN+rVV10": {"on_each_member's_sign": {"agree": 2, "disagree": 0}, "on_each_pair's_order": {"agree": 1, "disagree": 0}, "mean_difference": -1.88, "mean_absolute_difference_as_percent_of_the_mean_size": 40.8, "mean_absolute_difference_in_changes_between_members_as_percent_of_their_mean_size": 96.1}}}, {"quantity": "the reaction energy, to the product in the gas, in eV", "methods_and_checks": ["Plane-wave PAW DFT on slabs in the DFT code, with no zero-point terms. A learned potential proposed the structures, r²SCAN+rVV10 converged them, and any other method is a single point on those. This sort of step hasn't been checked against measurements. In a related check of 14 measured bonds of H, O, Cl and I atoms to metals, r²SCAN+rVV10 overbound by a mean 12% (28% in the four with a halogen), where RPBE erred by 5%. RPBE has no dispersion term, so can put a state that dispersion binds, as it does a large adsorbed molecule, far too high. The methods' agreement is therefore also counted without it."], "members": [{"member": "0", "note": "Its own record lists a doubt.", "r²SCAN+rVV10": 4.05, "rev-vdW-DF2": 4.37, "RPBE": 3.1}, {"member": "2", "note": "Its own record lists a doubt.", "r²SCAN+rVV10": 5.53, "rev-vdW-DF2": 4.98, "RPBE": 3.32}], "agreement": {"margin": 0.03, "all methods but RPBE": {"on_each_member's_sign": {"agree": 2, "disagree": 0}, "on_each_pair's_order": {"agree": 1, "disagree": 0}}, "all methods": {"on_each_member's_sign": {"agree": 2, "disagree": 0}, "on_each_pair's_order": {"agree": 1, "disagree": 0}}, "rev-vdW-DF2 against r²SCAN+rVV10": {"on_each_member's_sign": {"agree": 2, "disagree": 0}, "on_each_pair's_order": {"agree": 1, "disagree": 0}, "mean_difference": -0.115, "mean_absolute_difference_as_percent_of_the_mean_size": 9.1, "mean_absolute_difference_in_changes_between_members_as_percent_of_their_mean_size": 58.8}, "RPBE against r²SCAN+rVV10": {"on_each_member's_sign": {"agree": 2, "disagree": 0}, "on_each_pair's_order": {"agree": 1, "disagree": 0}, "mean_difference": -1.58, "mean_absolute_difference_as_percent_of_the_mean_size": 33.0, "mean_absolute_difference_in_changes_between_members_as_percent_of_their_mean_size": 85.1}}}]}